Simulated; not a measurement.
{"formula": "Pr2(HPO3)3·H2O", "space_group": "P2_1/c", "property": "point defect", "of": {"defect": "Cl on O's site", "site": ["O", "4e", 0.3447, 0.1165, 0.7973]}, "method": {"name": "DD-RSH-CAM supercell at one k-point, with the atoms held where r²SCAN left them after a search in PBEsol, and corrected for its size", "program": "VASP 6.6.1, with our DFT code for the band gap and the permittivities, and pydefect 0.10.1 for the correction", "known_error": "Seventeen donors' levels were 0.19 eV from measured ones on average, but the six deeper than 0.1 eV were 0.4 off and the worst 1.7."}, "notes": ["Only the nearest neighbours are listed, so longer bonds may be left out.", "In our tests on nine oxides of Zn, Cd or main-group metals, DD-RSH-CAM's gap was always wider than the measured one, by 0.7 eV on average. So this gap may be too wide, and levels may lie nearer one edge or both than is given.", "The remaining notes are on the crystal's structure and ground state.", "Pr is calculated as trivalent, with its 4f electrons held in the core, so their moment and levels are left out. Its PAW file is pslibrary's, regenerated with an added f projector that was set by agreement with VASP.", "The gap in r²SCAN is usually too narrow, but the 4f levels that are left out, above all Pr's and Tb's, can really lie inside a wide gap, and make the real one narrower still."], "caution": "Some of these results are doubtful; see the notes after them.", "values": {"host_band_gap_eV": 9.81, "stable_charges": [1, -1], "transition_levels": [{"charges": "+1/-1", "above_valence_band_eV": 6.55, "below_conduction_band_eV": 3.26}]}, "structure": {"cell": {"a": 9.634, "b": 8.048, "c": 13.611, "beta": 113.51}, "sites": [["Pr", "4e", 0.0903, 0.2129, 0.4619], ["Pr", "4e", 0.317, 0.0791, 0.2676], ["H", "4e", 0.1439, 0.7453, 0.3339], ["H", "4e", 0.2784, 0.0713, 0.8298], ["H", "4e", 0.3053, 0.7294, 0.5213], ["H", "4e", 0.3603, 0.0307, 0.7515], ["H", "4e", 0.5026, 0.6077, 0.4794], ["P", "4e", 0.0446, 0.6159, 0.3289], ["P", "4e", 0.2678, 0.6953, 0.1001], ["P", "4e", 0.4447, 0.2489, 0.0542], ["O", "4e", 0.0571, 0.1682, 0.1142], ["O", "4e", 0.0609, 0.0885, 0.2895], ["O", "4e", 0.1398, 0.0362, 0.8797], ["O", "4e", 0.1444, 0.5641, 0.0446], ["O", "4e", 0.1924, 0.6718, 0.6435], ["O", "4e", 0.3362, 0.1894, 0.1052], ["O", "4e", 0.3447, 0.1165, 0.7973], ["O", "4e", 0.3431, 0.1557, 0.4529], ["O", "4e", 0.4115, 0.6185, 0.181], ["O", "4e", 0.4179, 0.6597, 0.8707]], "relaxed_in": "r²SCAN", "starting_structure": "a measured one from the Crystallography Open Database"}, "ground_state": {"method": "r²SCAN", "program": "our DFT code", "energy_above_hull_meV_per_atom": 29, "magnetic_order_without_4f_moments": "none"}, "notes_on_the_results": {"notes": ["Charges from +1 to −1 were calculated, in a supercell of 160 atoms whose images lie 12.6 Å apart. There, at one mean-value k-point, away from Γ, VASP relaxed twelve defect structures with PBEsol, and then, with r²SCAN, the best at each charge that the defect held. A relaxation stops, often at its first step in the second functional, once it is predicted to gain under 4 meV more in the first or 8 meV in the second, and that gain is counted. One that runs out of steps may have up to 50 meV left. The size correction (after Kumagai and Oba) uses a static permittivity of 6.5 to 7.5 by axis. Of three sites it is on the one that is lowest at a charge of +1, by 0.70 and 0.78 eV in PBEsol. Its other charges were started only there, and on another site its levels may differ. Of the ten sites that O has, only three were calculated.", "VASP then ran DD-RSH-CAM on three of the defect's structures and on the perfect cell, with the atoms held. Those are the states that were stable in r²SCAN or might become so, and the hybrid hasn't tested any other charge. The valence-band top is the perfect cell's highest level, moved by r²SCAN's step from its k-point to the true top, and the gap of 9.8 eV is DD-RSH-CAM's by our DFT code. The 4f electrons of Pr are held in the core, so any band edge, level or trapping that they would bring is left out. DD-RSH-CAM's share of exact exchange falls from 100% at short range to 35% at long range, which is the inverse of the crystal's electronic permittivity, and is half way between at 0.4 Å.", "As the Fermi level rises through the gap, the defect's charge goes from +1 to −1. (+1/−1) lies 6.55 eV above the valence-band top and 3.26 eV below the conduction-band bottom. It takes more than one electron at once (negative U), and there the charge 0 lies 1.06 eV higher.", "Counting from the valence-band top, the study from r²SCAN's energies, in HSE06's gap of 7.4 eV, has (+1/−1) at 4.71 eV. That puts (+1/−1) 2.72 eV below HSE06's conduction-band bottom.", "At a charge of +1, it has 2 H at 1.79 to 1.84 Å, where O had 2 H at 0.98 Å, and lies 0.4 Å off the site, and one H atom has moved 1.1 Å away from the defect's site. At a charge of −1, it has 1 H at 1.58 Å, where O had 2 H at 0.98 Å, and lies 0.4 Å off the site, and one H atom has moved 2.4 Å off its site.", "At a charge of −1, DD-RSH-CAM leaves a force of 1.7 eV/Å, net of any in the perfect cell, on an atom, so that state might gain up to some tenths of an eV by relaxing."]}, "run_times": {"this_property": ["Our DFT code, r²SCAN DFPT permittivity and Born charges with their ground state (80 atoms, 12 k-points): 6.5 min on 16 vCPUs (AMD EPYC).", "Our DFT code, RPA@r²SCAN dielectric matrix at one q-point with its ground state (80 atoms, 1 k-point, 4,036 empty bands, 100 eV screening cutoff): 3.4 min on 16 vCPUs (AMD EPYC).", "Our DFT code, DD-RSH-CAM single point (80 atoms, 9 k-points): 3.8 min on 32 vCPUs (Intel Xeon).", "Our DFT code, DD-RSH-CAM's screened stand-in single point with band energies (80 atoms, 9 k-points, bands at 2 k-points): 3.7 min on 32 vCPUs (AMD EPYC).", "Our DFT code, r²SCAN single point (80 atoms, 12 k-points): 16 s on 16 vCPUs (Intel Xeon).", "Our DFT code, HSE06 single point with band energies (80 atoms, 9 k-points, bands at 2 k-points): 4.7 min on 32 vCPUs (Intel Xeon).", "Our DFT code, r²SCAN single point with band energies (80 atoms, 24 k-points, bands at 4 k-points): 43 s on 16 vCPUs (Intel Xeon).", "Our DFT code, r²SCAN DFPT Γ-point phonons, permittivity and Born charges with their ground state (80 atoms, 12 k-points): 75 min on 16 vCPUs (AMD EPYC).", "pydefect, finite-size charge corrections, 13 runs: 2 to 3 s each on 4 vCPUs (AMD EPYC), summing to 36 s.", "Its runs, timed or not, include those on the perfect crystal, and the semilocal search for the defect's structures."]}}